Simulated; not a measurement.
{"formula": "Zn4P6ON12", "space_group": "I-43m", "property": "point defect", "of": {"defect": "O vacancy"}, "method": {"name": "r²SCAN supercell at one k-point, searched from several starting structures in PBEsol, corrected for its size, and set against HSE06's band edges", "program": "VASP 6.6.1, with our DFT code for the band edges and the permittivity, and pydefect 0.10.1 for the correction", "known_error": "Seven anion vacancies' levels were 0.6 eV from measured ones on average; formation energies were 0.5 eV off for Schottky and Frenkel pairs, nearly all in halides, and a like calculation of neutral oxygen vacancies was 0.8 eV off."}, "notes": ["Charges from +2 to 0 were calculated, in a supercell of 92 atoms whose images lie 11.3 Å apart. There, at one mean-value k-point, away from Γ, VASP relaxed seven defect structures with PBEsol, and then, with r²SCAN, the best at each charge that the defect held. A relaxation stops, often at its first step in the second functional, once it is predicted to gain under 4 meV more in the first or 8 meV in the second, and that gain is counted. One that runs out of steps may have up to 50 meV left. The size correction (after Kumagai and Oba) uses a static permittivity of 8.6.", "The remaining notes are on the crystal's structure and ground state.", "The gap in r²SCAN is typically 20 to 30% too narrow, by our tests."], "caution": "Some of these results are doubtful; see the notes after them.", "structure": {"cell": {"a": 8.023}, "sites": [["Zn", "8c", 0.1483, 0.1483, 0.1483], ["P", "12d", 0.25, 0.5, 0], ["O", "2a", 0, 0, 0], ["N", "24g", 0.1374, 0.1374, 0.4015]], "relaxed_in": "r²SCAN", "starting_structure": "a calculated one from the Materials Project"}, "values": {"host_band_gap_eV": 4.64, "stable_charges": [2, 0], "further_charges_may_be_stable": true, "transition_levels": [{"charges": "+2/0", "above_valence_band_eV": 1.72, "below_conduction_band_eV": 2.91}], "formation_energy_with_fermi_level_at_valence_band_top_eV": {"+2": -1.78, "+1": 0.16, "0": 1.67}, "formation_energy_with_fermi_level_in_mid_gap_eV": 1.67, "growth_for_these_energies": {"chemical_potentials_from_elements_at_0_K_eV": {"O": -3.27}, "in_equilibrium_with": ["solid Zn₂PN₃ from the Materials Project", "solid Zn₃(PO₄)₂ from the Materials Project", "solid ZnP₂ from the Materials Project"]}, "capture_of_a_carrier": {"charge_before": 2, "captures": "electron", "zero_phonon_line_eV": 2.7, "relaxation_energy_eV": 1.55, "mean_phonon_energy_meV": 30, "huang_rhys_factor": 51.7, "classical_barrier_to_nonradiative_capture_eV": 0.21, "emission_peak_if_radiative_eV": 1.15, "emission_width_at_300_K_eV": 0.7}}, "ground_state": {"method": "r²SCAN", "program": "our DFT code", "energy_above_hull_meV_per_atom": 0, "magnetic_order": "none"}, "notes_on_the_results": {"notes": ["Aligned by the mean electrostatic potential, HSE06's valence-band top lies 0.68 eV below r²SCAN's, and its conduction-band bottom 0.44 eV above r²SCAN's, whose gap is 3.53 eV with the supercell's settings. Unless it is said below, a deep level stays put while those edges move, so its depth changes by that edge's shift.", "The level (+2/0) takes more than one electron at once (negative U), and there the charge +1 lies 0.21 eV higher.", "At a charge of +2, its 4 nearest Zn (at first 2.06 Å away) move about 0.65 Å outwards. At a charge of 0, its 4 nearest Zn (at first 2.06 Å away) move by under 0.05 Å on average.", "By these energies the crystal can't form from N₂ and O₂ at 1000 K and 1 bar (−1.03 eV for N and −1.10 eV for O), so the growth that needs the least of those gases is taken, whether or not it is the best.", "At a charge of +2 the defect can capture an electron from the conduction-band bottom, which frees 2.70 eV. The atoms then move, by 6.5 amu^½ Å in mass-weighted distance, and give 1.55 eV to phonons, so the emission peaks at 1.15 eV. Of that relaxation, 0.21 eV is the correction for the cell's size, mostly for the ions' polarisation beyond it. The motion and its forces are only those within the cell. By the forces that set off that motion, the phonons' mean energy is 30 meV, and so the Huang–Rhys factor is 52. That makes the band 0.51 eV wide at half its height in the cold, and 0.70 eV at 300 K. The two states' parabolas cross 0.21 eV up, which is the classical barrier to capture without light. Any error in HSE06's gap passes into these energies. This capture is at the level (+2/+1), 1.94 eV above the valence-band top and 2.70 eV below the conduction-band bottom. That isn't among the levels above, since the state at a charge of +1 misses being stable by 0.21 eV where it comes nearest. In that state, with one unpaired electron and 57% of the atoms' spin on four Zn, its 4 nearest Zn (at first 2.06 Å away) move about 0.25 Å outwards. Stiff modes rule the phonons' mean energy, so the Huang–Rhys factor is a lower bound. In our tests in GaN, this method's emission peaks were 0.15 to 0.9 eV too low.", "No run was made at a negative charge, since the search stops where PBEsol shows no level of the defect's own for more electrons, so such a state isn't ruled out.", "With the Fermi level at the conduction-band bottom, N on O's site and a distant vacancy of N together cost 1.9 eV less, so there this vacancy may turn into such a pair.", "With the Fermi level less than 0.89 eV above the valence-band top its energy is below zero, so it would form until it had pushed the Fermi level back.", "HSE06 often makes so wide a gap too narrow, by a few tenths of an eV or, in the widest, by over 2 eV, so levels may lie further from one edge or both than is given, and one just inside the true gap may be missed. The edges' error also passes into the formation energies of charged states, and of those with a shallow or localised carrier."]}, "run_times": {"this_property": ["Our DFT code, r²SCAN single point (23 atoms, 32 k-points): 6 s on 4 vCPUs (Intel Xeon 6975P-C).", "Our DFT code, HSE06 single point with band energies (23 atoms, 3×3×3 k-mesh, bands at 4 k-points): 37 s on 16 vCPUs (AMD EPYC).", "Our DFT code, r²SCAN single point with band energies (23 atoms, 5×5×5 k-mesh, bands at 4 k-points): 12 s on 4 vCPUs (Intel Xeon 6975P-C).", "Our DFT code, r²SCAN DFPT Γ-point phonons, permittivity and Born charges with their ground state (23 atoms, 32 k-points, further k-points of its own for the field's response): 49 s on 16 vCPUs (AMD EPYC).", "pydefect, finite-size charge corrections, 8 runs: 2 to 4 s each on 4 vCPUs (AMD EPYC), summing to 23 s.", "Its runs, timed or not, include those on the perfect crystal, and any on an element, but not those behind its hull of competing phases."]}}